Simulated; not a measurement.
{"formula": "LiSr2IO6", "space_group": "C2/m", "property": "electric field gradients and quadrupole couplings", "method": {"name": "r²SCAN", "program": "dft", "known_error": "In our tests on 74 crystals, 83 quadrupole couplings of various elements lay typically 10% from the measured ones, and within 25% four times in five, though small ones can be far off."}, "notes": ["The gradients are for atoms at rest. Vzz is the tensor's principal value of largest size. A coupling is the size of eQVzz/h, for the isotope's tabulated quadrupole moment Q (Stone, IAEA, INDC(NDS)-0833, 2021). A site's number counts its element's sites in the structure's order.", "Spin–orbit coupling is left out, which can move the gradients at and beside I. In our tests it moved some heavy elements' by next to nothing, and Bi's in Bi₂Se₃ by over half.", "The remaining notes are on the crystal's structure and ground state.", "The gap in r²SCAN is typically 20 to 30% too narrow, by our tests."], "caution": "Some of these results are doubtful; see the notes after them.", "structure": {"cell": {"a": 9.686, "b": 5.587, "c": 5.635, "beta": 125.46}, "sites": [["Li", "2a", 0, 0, 0], ["Sr", "4i", 0.2503, 0, 0.7492], ["I", "2d", 0, 0.5, 0.5], ["O", "4i", 0.2644, 0, 0.2213], ["O", "8j", 0.0224, 0.2632, 0.2884]], "relaxed_in": "r²SCAN", "starting_structure": "a calculated one from the Open Quantum Materials Database"}, "values": {"sites": {"Li": {"Vzz_1e21_V_per_m2": 0.013, "asymmetry": 0.93, "isotope": "7Li", "quadrupole_coupling_size_MHz": 0.013, "highest_NQR_line_MHz": 0.007}, "Sr": {"Vzz_1e21_V_per_m2": -1.63, "asymmetry": 0.56, "isotope": "87Sr", "quadrupole_coupling_size_MHz": 12.1, "highest_NQR_line_MHz": 1.96}, "I": {"Vzz_1e21_V_per_m2": 0.21, "asymmetry": 0.36, "Vzz_axis": "along b", "isotope": "127I", "quadrupole_coupling_size_MHz": 3.45, "highest_NQR_line_MHz": 1.01}, "O1": {"Vzz_1e21_V_per_m2": 13.2, "asymmetry": 0.05, "isotope": "17O", "quadrupole_coupling_size_MHz": 8.16, "highest_NQR_line_MHz": 2.45}, "O2": {"Vzz_1e21_V_per_m2": 13.1, "asymmetry": 0.01, "isotope": "17O", "quadrupole_coupling_size_MHz": 8.1, "highest_NQR_line_MHz": 2.43}}}, "ground_state": {"method": "r²SCAN", "program": "dft", "energy_above_hull_meV_per_atom": 0, "magnetic_order": "none"}, "notes_on_the_results": {"notes": ["By Löwdin's projections, I's p orbital along the axis of Vzz holds 0.83 electrons, and the two across it 0.83 each on average. These counts move charge from anions to cations, so they compare only between sites with like neighbours, and to about 0.03 electron. In our tests an imbalance of under 0.2 electron followed the gradient poorly.", "Where the asymmetry is near 1, Vzz's sign and axis say little."]}, "run_times": {"this_property": ["r²SCAN single point with electric field gradients (10 atoms, 300 k-points): 20 s on 4 vCPUs (Intel Xeon).", "r²SCAN single point (10 atoms, 300 k-points): 45 s on 4 vCPUs (Intel Xeon).", "Together these used 4.3 vCPU-minutes."]}}